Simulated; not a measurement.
{"formula": "GaWMoO6", "space_group": "Pc", "property": "magnetic ground state among collinear orders", "method": {"name": "r²SCAN+U (U = 3 eV on W and 2.7 eV on Mo)", "program": "dft", "known_error": "On oxides and halides with a U in our tests, it told rightly whether a magnet has a net moment or is an antiferromagnet in 158 of 184, missed measured ordered moments by 0.3 μB on average, and gave an order to 10 of 11 that really have none. Its competing phases and elements may have used one too. Put on one zero, their energies agreed within 0.13 meV per atom in nine of ten, but about one magnetic run in fifty ended in another state."}, "notes": ["The moments are spins alone, and a site's is that within a sphere whose radius is about 0.4 of its atom's shortest bond. That holds only a third to three quarters of a 4d or 5d ion's spin.", "The values with spin–orbit coupling rest on a further run, with no atom moved and the spins started along c. All the others leave it out.", "The gap in r²SCAN+U may be too narrow, but a U on Mo or W can also open a gap in a crystal that is really a metal.", "The magnetic orders were compared without spin–orbit coupling, which is strong on W, and can change which is lowest.", "With a U, an order of the d orbitals can distort a crystal far more than it really does."], "caution": "Some of these results are doubtful; see the notes after them.", "structure": {"cell": {"a": 4.598, "b": 4.6, "c": 10.345, "beta": 115.74}, "sites": [["Ga", "2a", 0, 0.2484, 0], ["W", "2a", 0.3285, 0.2532, 0.3336], ["Mo", "2a", 0.665, 0.247, 0.6641], ["O", "2a", 0.0444, 0.0411, 0.838], ["O", "2a", 0.2966, 0.4573, 0.4951], ["O", "2a", 0.3586, 0.0571, 0.1658], ["O", "2a", 0.6353, 0.4482, 0.8342], ["O", "2a", 0.7005, 0.0561, 0.4988], ["O", "2a", 0.9744, 0.4424, 0.1663]], "relaxed_in": "r²SCAN+U (U = 3 eV on W and 2.7 eV on Mo)", "starting_structure": "a calculated one from the Alexandria database"}, "values": {"magnetic_order": "antiferromagnetic", "kind_of_order_is_decided_in_this_method": true, "net_moment_μB_per_formula_unit": 0.0, "site_moments_μB": {"W": [0.45, -0.45], "Mo": [1.11, -1.11]}, "with_spin_orbit": {"sizes_of_spin_moments_μB": {"W": 0.45, "Mo": 1.11}}, "without_it_on_the_same_k_points": {"sizes_of_spin_moments_μB": {"W": 0.45, "Mo": 1.11}}, "list_of_orders": [{"order": "the ground state's order (spins opposed in all of the Mo–W pairs at 3.06 Å, none at 3.62 Å and none of the W–W pairs at 4.60 Å)", "energy_meV_per_magnetic_atom": -34}, {"order": "spins opposed in all of the Mo–W pairs at 3.06 Å, half at 3.62 Å and all of the W–W pairs at 4.60 Å", "energy_meV_per_magnetic_atom": -23}, {"order": "spins opposed in all of the Mo–W pairs at 3.06 Å, half at 3.62 Å and half of the W–W pairs at 4.60 Å", "energy_meV_per_magnetic_atom": -21}, {"order": "Mo opposed to W (spins opposed in all of the Mo–W pairs at 3.06 Å, all at 3.62 Å and none of the W–W pairs at 4.60 Å)", "energy_meV_per_magnetic_atom": 0}]}, "ground_state": {"method": "r²SCAN+U", "program": "dft", "energy_above_hull_meV_per_atom": 33}, "notes_on_the_results": {"notes": ["By their coarse meshes of k-points, the list's energies can be several meV off.", "The crystal's relaxation began in space group P4_2nm with 18 atoms in the primitive cell, and didn't keep that symmetry.", "Spins are parallel out to 4.60 Å, and opposed in all of the Mo–Mo pairs at 5.65 Å and in all at 5.67 Å. The spins form alternating (001) layers, 4.7 Å apart.", "This is the lowest state found from 15 collinear starts. The list's distances and energies, per Mo, are from rougher runs with fewer k-points, on the structure to which parallel spins first relaxed. With the two compared states relaxed and with the full k-points, this state lies 36 meV per Mo below the state that parallel spins led to. Some spins of a parallel start turned over by themselves, so there is no relaxed parallel state to compare with. The list leaves out further states, from −16.1 up.", "The state that parallel spins led to gains 24 meV per Mo by a distortion that changes the crystal's symmetry, to which an opposed order led, and the comparison allows for that.", "The electrons with a U may settle in several states, and this is the lowest that a search found in this cell. The orbitals with a U have less symmetry than the starting structure, and the atoms were free to follow.", "A U works against bonds between atoms of Mo or W, and favours moments in their place: in our tests with r²SCAN, it removed the pairs of MoO₂'s measured structure, and took the real La₂Mo₂O₇ from 9 to 67 meV per atom above the hull. Here such atoms have moments and lie near enough to bond, so those moments, the structure and any gap may be false, and the crystal may seem more stable than it is."]}}